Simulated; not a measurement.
{"series": "Scattering at the faces of CuAl2 (θ phase), with one adsorbed Cl in the cell", "what_changes": "the face", "about": "These values are gathered from the members' own records, and the series may have further members that aren't given here. A pair of members is compared in the methods that have both. The methods disagree on it if two put it in opposite orders, each by more than any stated margin, and it's otherwise too close to tell if one is within that margin. Signs are counted likewise. A percentage is null where the mean size is within the margin. Agreement between methods doesn't show that they're right.", "quantities": [{"quantity": "the defect's cross-section, in Å²", "methods_and_checks": ["Plane-wave PAW DFT in the DFT code gave the probabilities with which the face reflects each Bloch state at the Fermi level of a half-infinite crystal into each other one. Boltzmann's equation then gave what that costs a current along the face, with the crystal's own band velocities and one mean free path for all states. Nothing is fitted. Structures were relaxed in r²SCAN (with rVV10 under a sheet), in cells about 1 nm wide, but for steps and ordered layers. A learned potential first relaxed any defects and roughness, and annealed or melted any cover that was laid at random, which may have ordered. All methods share those structures. Faces and their endings were chosen by their geometry, and not by their energies. drift_lost is 0 for a face that keeps every electron's velocity along it, and 1 for a diffuse one, and it passes 1 where electrons are turned back. One minus it is the specularity that gives a thick film the same resistivity under Fuchs' boundary condition on this crystal's own Fermi surface. That isn't the one that the free-electron formula would fit, nor the share that keeps its wavevector. The added resistivity times the thickness is for one such face on a film that is much thicker than the mean free path, and doesn't depend on that path. Both are means over the current's directions in the face, unless one is named. A point defect's cross-section is the rise in drift_lost over the flat bare face's, times the area for each defect. The atoms are frozen. Left out are roughness on scales beyond the cell, any conduction by surface states or by a covering layer itself, collisions while an electron lingers at the face, and a thin film's own quantised bands. This method missed its lab check. The main method differed from 14 measured rises in resistivity of thin single-crystal films, of 6 elemental metals, by a factor of 1.8 on average (all too low), with a guessed roughness or cover and the other face diffuse. In the one magnet it was over fourfold too low. It differed from 12 measured effects of covering or roughening a face by a factor of 2.0 on average, and on differences between one metal's covers did hardly better than predicting none. Nearly all of those measurements are from one laboratory. No compound has a firm check. Earlier calculations of scattering at faces missed too. For adsorbates in eight small cells, a cutoff of 570 eV, a thicker slab and a denser self-consistent mesh each moved drift_lost by at most 1.5%, four times the summed k-points by at most 3% (but one bare face's by 7%), and a deeper and finer relaxation by at most 6%. Cells 1.5 times as wide moved it by at most 3% for four rough faces and by +13% for an oxidised one, and raised four lone adsorbates' cross-sections by 0 to 23%. A smearing of 0.2 eV can itself change a face's reflections. Quantum wave packets, in tight-binding models fitted to DFT, were run on wide unrelaxed films 4 to 10 nm thick, with a lifetime of 15 fs. Their rise over the bulk's resistivity was the following multiple of this model's for the same finite film: 1.07 to 1.4 for rough Cu(111) and Cu(100), 1.4 to 1.6 for rough Rh(111), 1.6 to 2.4 for rough Mo(100), 0.8 to 0.9 for flat Cu(111), 1.2 to 1.3 for flat Rh(111), and 1.6 to 1.9 for flat Mo(100). On flat Cu(100) they gave a rise of 2 to 4%, where this model gives under 0.5%."], "members": [{"member": "CuAl2(110), ending in Al that lies 1.35 Å above the next layer, of Al (cut 1)", "note": "It has one in each 163 Å².", "r²SCAN": 15.7, "PBEsol": 14.9, "LAK": 15.8}, {"member": "CuAl2(100), ending in Al that lies 1.09 Å above the next layer, of Al", "note": "It has one in each 115 Å². In this cell the flat bare face is reconstructed, with its outermost atoms 0.49 Å rms off the crystal's period. It may differ in another cell or when warm. Even the face's atoms over 4.8 Å from the defect moved by 0.52 Å rms, so its cross-section may include a change of the whole cell's reconstruction, and not be a lone defect's.", "r²SCAN": 0.8, "PBEsol": 0.0, "LAK": 0.9}, {"member": "CuAl2(001), ending in Al", "note": "It has one in each 144 Å².", "r²SCAN": 12.0, "PBEsol": 13.4, "LAK": 12.0}], "agreement": {"margin": 1.5, "all methods": {"on_each_member's_sign": {"agree": 2, "disagree": 0, "too_close_to_tell": 1}, "on_each_pair's_order": {"agree": 2, "disagree": 0, "too_close_to_tell": 1}}, "PBEsol against r²SCAN": {"on_each_member's_sign": {"agree": 2, "disagree": 0, "too_close_to_tell": 1}, "on_each_pair's_order": {"agree": 2, "disagree": 0, "too_close_to_tell": 1}, "mean_difference": -0.0667, "mean_absolute_difference_as_percent_of_the_mean_size": 10.5, "mean_absolute_difference_in_changes_between_members_as_percent_of_their_mean_size": 14.8}, "LAK against r²SCAN": {"on_each_member's_sign": {"agree": 2, "disagree": 0, "too_close_to_tell": 1}, "on_each_pair's_order": {"agree": 3, "disagree": 0}, "mean_difference": 0.0667, "mean_absolute_difference_as_percent_of_the_mean_size": 0.7, "mean_absolute_difference_in_changes_between_members_as_percent_of_their_mean_size": 0.7}}}, {"quantity": "the rise in resistivity times thickness for one defect on each nm², in µΩ cm nm", "methods_and_checks": ["Plane-wave PAW DFT in the DFT code gave the probabilities with which the face reflects each Bloch state at the Fermi level of a half-infinite crystal into each other one. Boltzmann's equation then gave what that costs a current along the face, with the crystal's own band velocities and one mean free path for all states. Nothing is fitted. Structures were relaxed in r²SCAN (with rVV10 under a sheet), in cells about 1 nm wide, but for steps and ordered layers. A learned potential first relaxed any defects and roughness, and annealed or melted any cover that was laid at random, which may have ordered. All methods share those structures. Faces and their endings were chosen by their geometry, and not by their energies. drift_lost is 0 for a face that keeps every electron's velocity along it, and 1 for a diffuse one, and it passes 1 where electrons are turned back. One minus it is the specularity that gives a thick film the same resistivity under Fuchs' boundary condition on this crystal's own Fermi surface. That isn't the one that the free-electron formula would fit, nor the share that keeps its wavevector. The added resistivity times the thickness is for one such face on a film that is much thicker than the mean free path, and doesn't depend on that path. Both are means over the current's directions in the face, unless one is named. A point defect's cross-section is the rise in drift_lost over the flat bare face's, times the area for each defect. The atoms are frozen. Left out are roughness on scales beyond the cell, any conduction by surface states or by a covering layer itself, collisions while an electron lingers at the face, and a thin film's own quantised bands. This method missed its lab check. The main method differed from 14 measured rises in resistivity of thin single-crystal films, of 6 elemental metals, by a factor of 1.8 on average (all too low), with a guessed roughness or cover and the other face diffuse. In the one magnet it was over fourfold too low. It differed from 12 measured effects of covering or roughening a face by a factor of 2.0 on average, and on differences between one metal's covers did hardly better than predicting none. Nearly all of those measurements are from one laboratory. No compound has a firm check. Earlier calculations of scattering at faces missed too. For adsorbates in eight small cells, a cutoff of 570 eV, a thicker slab and a denser self-consistent mesh each moved drift_lost by at most 1.5%, four times the summed k-points by at most 3% (but one bare face's by 7%), and a deeper and finer relaxation by at most 6%. Cells 1.5 times as wide moved it by at most 3% for four rough faces and by +13% for an oxidised one, and raised four lone adsorbates' cross-sections by 0 to 23%. A smearing of 0.2 eV can itself change a face's reflections. Quantum wave packets, in tight-binding models fitted to DFT, were run on wide unrelaxed films 4 to 10 nm thick, with a lifetime of 15 fs. Their rise over the bulk's resistivity was the following multiple of this model's for the same finite film: 1.07 to 1.4 for rough Cu(111) and Cu(100), 1.4 to 1.6 for rough Rh(111), 1.6 to 2.4 for rough Mo(100), 0.8 to 0.9 for flat Cu(111), 1.2 to 1.3 for flat Rh(111), and 1.6 to 1.9 for flat Mo(100). On flat Cu(100) they gave a rise of 2 to 4%, where this model gives under 0.5%."], "members": [{"member": "CuAl2(110), ending in Al that lies 1.35 Å above the next layer, of Al (cut 1)", "note": "It has one in each 163 Å².", "r²SCAN": 2.05, "PBEsol": 1.86, "LAK": 2.13}, {"member": "CuAl2(100), ending in Al that lies 1.09 Å above the next layer, of Al", "note": "It has one in each 115 Å². In this cell the flat bare face is reconstructed, with its outermost atoms 0.49 Å rms off the crystal's period. It may differ in another cell or when warm. Even the face's atoms over 4.8 Å from the defect moved by 0.52 Å rms, so its cross-section may include a change of the whole cell's reconstruction, and not be a lone defect's.", "r²SCAN": 0.12, "PBEsol": 0.0, "LAK": 0.13}, {"member": "CuAl2(001), ending in Al", "note": "It has one in each 144 Å².", "r²SCAN": 2.38, "PBEsol": 2.55, "LAK": 2.44}], "agreement": {"margin": 0.2, "all methods": {"on_each_member's_sign": {"agree": 2, "disagree": 0, "too_close_to_tell": 1}, "on_each_pair's_order": {"agree": 3, "disagree": 0}}, "PBEsol against r²SCAN": {"on_each_member's_sign": {"agree": 2, "disagree": 0, "too_close_to_tell": 1}, "on_each_pair's_order": {"agree": 3, "disagree": 0}, "mean_difference": -0.0467, "mean_absolute_difference_as_percent_of_the_mean_size": 10.5, "mean_absolute_difference_in_changes_between_members_as_percent_of_their_mean_size": 15.9}, "LAK against r²SCAN": {"on_each_member's_sign": {"agree": 2, "disagree": 0, "too_close_to_tell": 1}, "on_each_pair's_order": {"agree": 3, "disagree": 0}, "mean_difference": 0.05, "mean_absolute_difference_as_percent_of_the_mean_size": 3.3, "mean_absolute_difference_in_changes_between_members_as_percent_of_their_mean_size": 3.1}}}]}